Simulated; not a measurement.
{"formula": "Rb2Ag(CO3)2", "space_group": "C2/m", "property": "magnetic ground state among collinear orders", "method": {"name": "r²SCAN", "program": "dft", "known_error": "On insulators without a U in our tests, it told rightly whether a magnet has a net moment or is an antiferromagnet in 124 of 135, missed measured ordered moments by 0.4 μB on average, and gave an order to 9 of 22 that really have none. Its competing phases and elements may have used any of our builds. Put on one zero, their energies agreed within 0.13 meV per atom in nine of ten, but about one magnetic run in fifty ended in another state."}, "notes": ["The moments are spins alone, and a site's is that within a sphere whose radius is about 0.4 of its atom's shortest bond.", "A label such as O2 counts that element's sites, in the structure's order."], "caution": "Some of these results are doubtful; see the notes after them.", "values": {"magnetic_order": "antiferromagnetic", "kind_of_order_is_decided_in_this_method": true, "net_moment_μB_per_formula_unit": 0.0, "site_moments_μB": {"Ag": [0.24, -0.24], "O2": [0.04, -0.04]}, "list_of_orders": [{"order": "spins opposed in all of the Ag–Ag pairs at 5.13 Å and none at 6.56 Å", "energy_meV_per_magnetic_atom": -4.4}, {"order": "the ground state's order (spins opposed in all of the Ag–Ag pairs at 5.13 Å and all at 6.56 Å)", "energy_meV_per_magnetic_atom": -4.4}, {"order": "no moments", "energy_meV_per_magnetic_atom": 0}]}, "structure": {"cell": {"a": 11.507, "b": 5.131, "c": 6.556, "beta": 114.81}, "sites": [["Rb", "4i", 0.1888, 0, 0.6918], ["Ag", "2a", 0, 0, 0], ["C", "4i", 0.4928, 0, 0.2204], ["O", "4i", 0.3733, 0, 0.1442], ["O", "8j", 0.0606, 0.2857, 0.2648]], "relaxed_in": "r²SCAN", "starting_structure": "a calculated one from the Alexandria database"}, "ground_state": {"method": "r²SCAN", "program": "dft", "energy_above_hull_meV_per_atom": 0}, "notes_on_the_results": {"notes": ["By their coarse meshes of k-points, the list's energies can be several meV off.", "Spins are opposed in all of the Ag–Ag pairs at 5.13 Å and in half at 6.30 Å. The spins form alternating (1 1 −1) layers, 4.0 Å apart.", "This is the lowest state found from eight collinear starts. The list's distances and energies, per Ag, are from rougher runs with fewer k-points, on the structure relaxed from parallel spins. With the two compared states relaxed and with the full k-points, this state lies 21 meV per Ag below the state without moments. In the list, the state at 0 is a metal.", "In r²SCAN, a gap as narrow as this crystal's is often half the real one, or less."]}}